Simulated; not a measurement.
{"formula": "Zr8Co3Pd", "space_group": "C222", "property": "orbital make-up of the electronic states", "method": {"name": "r²SCAN, with Löwdin's projections of the states", "program": "our DFT code", "known_error": "In our tests on 61 crystals, our DFT code and VASP agreed within 0.05 eV on a centre and 1 point on a share nine times in ten, but another choice of orbitals often changes a share by 10 to 60% of itself, and typically moves a centre by 0.1 eV, or by 0.3 for an early metal's d and 0.7 for a metal's p."}, "notes": ["Our DFT code projects the states on free atoms' orbitals, made orthogonal by Löwdin's method, and our own script averages over energy, so counts and shares are approximate.", "A shell's centre is the mean energy of the middle 80% of its filled states, over all its element's atoms, and its marks are the means around their 10% and 90% points. Its count includes its share of the bonds, so a formally empty shell has one too.", "Energies are from the Fermi level, and states are counted down to −12 eV, or −17 for Zr 4d. A shell may have gaps between its marks, so its centre is a mean and needn't be a level. Weight in a distant band can pull a mark far out, and the centre too.", "Densities of states are of both spins, and are converged to about 5%, except beside narrow peaks and in dips. Those at the Fermi level are averaged over about 0.1 eV, so beside a steep edge they take in its tail.", "The rest of the states lies in shells that aren't named, such as most elements' outer s, or in no orbital, as between the atoms. Most metals' empty p shells aren't projected on, so their neighbours' counts and shares take in part of that weight.", "The remaining notes are on the crystal's structure and ground state.", "r²SCAN puts the magnetic metals Cr, Fe and Co too low in energy beside many of their compounds, so one that has been made can seem unstable, most of all where that element is among its competing phases.", "r²SCAN can give a metal moments that are too large, or that the real one lacks, and can choose the wrong order."], "caution": "The crystal's structure or ground state is in some doubt; see the notes after the results.", "values": {"filled_shells": {"Zr 4d": {"electrons_per_atom": 3.1, "centre_eV": -1.62, "lower_mark_eV": -3.7, "upper_mark_eV": -0.3}, "Co 3d": {"electrons_per_atom": 7.9, "centre_eV": -2.03, "lower_mark_eV": -3.1, "upper_mark_eV": -0.9}, "Pd 4d": {"electrons_per_atom": 9.1, "centre_eV": -4.33, "lower_mark_eV": -4.7, "upper_mark_eV": -2.8}}, "states_at_the_fermi_level_per_eV_per_atom": 1.0, "mean_states_per_eV_per_atom_in_ranges_from_the_fermi_level": {"−1.5 to 0 eV": 1.24, "−0.3 to 0 eV": 0.99, "0 to 0.3 eV": 1.01, "0 to 1.5 eV": 1.09}, "shares_at_the_fermi_level_percent": {"Zr 4d": 67, "Co 3d": 17, "Pd 4d": 1, "the rest": 14}, "states_at_the_fermi_level_per_eV_per_atom_of_its_element": {"Zr 4d": 1.01, "Co 3d": 0.7, "Pd 4d": 0.17}}, "structure": {"cell": {"a": 5.519, "b": 9.029, "c": 9.131}, "sites": [["Zr", "4k", 0.25, 0.25, 0.5858], ["Zr", "4k", 0.25, 0.25, 0.9208], ["Zr", "8l", 0.2451, 0.4206, 0.2399], ["Co", "2a", 0, 0, 0], ["Co", "2b", 0, 0.5, 0], ["Co", "2c", 0.5, 0, 0.5], ["Pd", "2d", 0, 0, 0.5]], "relaxed_in": "r²SCAN", "starting_structure": "a calculated one, made by putting other elements into a structure from the Materials Project or the Crystallography Open Database and relaxing it with the learned potential PET-OMat"}, "ground_state": {"method": "r²SCAN", "program": "our DFT code", "energy_above_hull_meV_per_atom": 53, "magnetic_order": "antiferromagnetic", "kind_of_order_is_decided_in_this_method": false}, "notes_on_the_results": {"notes": ["Within 1.5 eV of the Fermi level the density of states, per eV and atom and averaged over about 0.1 eV, is highest (1.64) at −1.40 eV. Within 1.5 eV of the Fermi level it is lowest (0.82) at +1.35 eV.", "The remaining notes are on the crystal's structure and ground state.", "The magnetic order is undecided, since the lowest states are too close to rank with confidence."]}, "run_times": {"this_property": ["Our DFT code, r²SCAN single point with density of states (24 atoms, 112 k-points, 768-point k-mesh for the density of states, spin-polarised): 24 min on 16 vCPUs (AMD EPYC)."]}}